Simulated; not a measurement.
{"formula": "NbRhIrPt", "space_group": "Pmmm", "property": "electric field gradients and quadrupole couplings", "method": {"name": "r²SCAN", "program": "dft", "known_error": "These runs use's own PAW data, which differ from the ground state's."}, "notes": ["The gradients are for atoms at rest. Vzz is the tensor's principal value of largest size. A coupling is the size of eQVzz/h, for the isotope's tabulated quadrupole moment Q (Stone, IAEA, INDC(NDS)-0833, 2021).", "Spin–orbit coupling is left out, which can move the gradients at and beside Ir and Pt. In our tests it moved some heavy elements' by next to nothing, and Bi's in Bi₂Se₃ by over half.", "We haven't compared a gradient at Pt with measurement, so the known error doesn't cover it."], "caution": "Some of these results are doubtful; see the notes after them.", "values": {"sites": {"Nb": {"Vzz_1e21_V_per_m2": 1.44, "asymmetry": 0.26, "isotope": "93Nb", "quadrupole_coupling_size_MHz": 11.1, "highest_NQR_line_MHz": 1.85}, "Rh": {"Vzz_1e21_V_per_m2": 2.02, "asymmetry": 0.69}, "Ir": {"Vzz_1e21_V_per_m2": -3.9, "asymmetry": 0.64, "Vzz_axis": "along c", "isotope": "191Ir", "quadrupole_coupling_size_MHz": 76.9, "highest_NQR_line_MHz": 41.0}, "Pt": {"Vzz_1e21_V_per_m2": 3.16, "asymmetry": 0.58}}}, "structure": {"cell": {"a": 3.842, "b": 3.932, "c": 3.957}, "sites": [["Nb", "1a", 0, 0, 0], ["Rh", "1d", 0.5, 0, 0.5], ["Ir", "1f", 0.5, 0.5, 0], ["Pt", "1g", 0, 0.5, 0.5]], "relaxed_in": "r²SCAN", "starting_structure": "a calculated one from the Alexandria database"}, "ground_state": {"method": "r²SCAN", "program": "dft", "energy_above_hull_meV_per_atom": 30, "magnetic_order": "none"}, "notes_on_the_results": {"notes": ["By Löwdin's projections in the DFT code, Ir's d orbitals hold 7.94 electrons, and dxy + dx²−y² − (dxz + dyz)/2 − dz² is +0.02, with z along the axis of Vzz. These counts move charge from anions to cations, so they compare only between sites with like neighbours, and to about 0.03 electron. A positive imbalance makes Vzz more positive, but uneven p orbitals, which aren't counted, often outweigh it.", "The gradient at Pt is what is left of large parts that cancel.", "The gradient at Ir is less sure than the known error says.", "At Nb, Rh and Pt, a coarser mesh of k-points may change the gradient by up to a quarter, or by 0.04 × 10²¹ V/m² where it is small."]}, "run_times": {"this_property": ["r²SCAN single point with electric field gradients (4 atoms, 16,758 k-points): 1.8 min on 4 vCPUs (Intel Xeon).", "r²SCAN single point with electric field gradients on a coarser k-mesh as a check (4 atoms, 6,656 k-points): 39 s on 4 vCPUs (Intel Xeon).", "r²SCAN single point (4 atoms, 3,456 k-points): 32 s on 4 vCPUs (AMD EPYC).", "Together these used 12 vCPU-minutes."]}}